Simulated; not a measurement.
{"formula": "CsAgNiF5", "space_group": "Imma", "property": "electric field gradients and quadrupole couplings", "method": {"name": "r²SCAN+U (U = 2.4 eV on Ni)", "program": "our DFT code", "known_error": "In our tests on 74 crystals, none a known magnet or with a U, 83 quadrupole couplings lay typically 10% from the measured ones, but small ones can be far off, and in four salts with nearly degenerate d orbitals Fe's Mössbauer splittings were mostly 1.6 to 3 times too large."}, "notes": ["The gradients are for atoms at rest. Vzz is the tensor's principal value of largest size. A coupling is the size of eQVzz/h, for the isotope's tabulated quadrupole moment Q (Stone, IAEA, INDC(NDS)-0833, 2021). A site's number counts its element's sites in the structure's order.", "The gradient at Ni is less sure than the known error says. In our repeats of gradients over 0.3 × 10²¹ V/m² that passed our other checks, our DFT code's and VASP's sizes differed by over a quarter at 17 of 48 sites of Ni and 12 of 44 of Ir, against 4% of all others.", "The gradients are those of the magnetic state, whose order, uneven filling of the orbitals or slight distortion can give a site a gradient or an asymmetry that the structure's symmetry forbids. Where it makes a site's atoms differ, the largest is given. An NQR line leaves out the hyperfine field of that order, which would split it.", "The remaining notes are on the crystal's structure and ground state.", "r²SCAN+U can choose the wrong magnetic order, or give one to a crystal that really has none."], "caution": "Some of these results are doubtful; see the notes after them.", "structure": {"cell": {"a": 6.364, "b": 7.657, "c": 10.99}, "sites": [["Cs", "4e", 0, 0.25, 0.6133], ["Ag", "4c", 0.25, 0.25, 0.25], ["Ni", "4a", 0, 0, 0], ["F", "4e", 0, 0.25, 0.9389], ["F", "16j", 0.2261, 0.0597, 0.1177]], "relaxed_in": "r²SCAN+U (U = 2.4 eV on Ni)", "starting_structure": "a calculated one from the Open Quantum Materials Database"}, "values": {"sites": {"Cs": {"Vzz_1e21_V_per_m2": 11.4, "asymmetry": 0.16, "Vzz_axis": "along c", "isotope": "133Cs", "quadrupole_coupling_size_MHz": 0.948, "highest_NQR_line_MHz": 0.203}, "Ag": {"Vzz_1e21_V_per_m2": 3.46, "asymmetry": 0.21}, "Ni": {"Vzz_1e21_V_per_m2": 0.51, "asymmetry": 0.82, "isotope": "61Ni", "quadrupole_coupling_size_MHz": 2.02, "highest_NQR_line_MHz": 1.12}, "F1": {"Vzz_1e21_V_per_m2": 10.2, "asymmetry": 0.23}, "F2": {"Vzz_1e21_V_per_m2": 13.1, "asymmetry": 0.35}}}, "ground_state": {"method": "r²SCAN+U", "program": "our DFT code", "energy_above_hull_meV_per_atom": 34, "magnetic_order": "ferrimagnetic"}, "notes_on_the_results": {"notes": ["Where the asymmetry is near 1, Vzz's sign and axis say little.", "The remaining notes are on the crystal's structure and ground state.", "The crystal has moments on Ag, which has no U, and in our tests on such compounds the gap in r²SCAN+U was typically a third of HSE06's."]}, "run_times": {"this_property": ["Our DFT code, r²SCAN+U single point with electric field gradients (16 atoms, 144 k-points, spin-polarised): 33 s on 16 vCPUs (Intel Xeon)."]}}